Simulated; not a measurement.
{"formula": "Mn3Sn3Te2O16", "space_group": "Cm", "property": "electric field gradients and quadrupole couplings", "method": {"name": "r²SCAN+U (U = 1.7 eV on Mn)", "program": "dft", "known_error": "In our tests on 74 crystals, none a known magnet or with a U, 83 quadrupole couplings lay typically 10% from the measured ones, but small ones can be far off, and in four salts with nearly degenerate d orbitals Fe's Mössbauer splittings were mostly 1.6 to 3 times too large."}, "notes": ["The gradients are for atoms at rest. Vzz is the tensor's principal value of largest size. A coupling is the size of eQVzz/h, for the isotope's tabulated quadrupole moment Q (Stone, IAEA, INDC(NDS)-0833, 2021). A site's number counts its element's sites in the structure's order.", "Spin–orbit coupling is left out, which can move the gradients at and beside Sn and Te. In our tests it moved some heavy elements' by next to nothing, and Bi's in Bi₂Se₃ by over half.", "The gradients are those of the magnetic state, whose order, uneven filling of the orbitals or slight distortion can give a site a gradient or an asymmetry that the structure's symmetry forbids. Where it makes a site's atoms differ, the largest is given. An NQR line leaves out the hyperfine field of that order, which would split it.", "The remaining notes are on the crystal's structure and ground state.", "In our tests on oxides, the gap in r²SCAN with a U missed measured ones by 0.5 eV on average, and was about as often too wide as too narrow.", "r²SCAN+U can choose the wrong magnetic order, or give one to a crystal that really has none."], "caution": "Some of these results are doubtful; see the notes after them.", "structure": {"cell": {"a": 10.96, "b": 6.11, "c": 9.199, "beta": 91.77}, "sites": [["Mn", "2a", 0, 0, 0], ["Mn", "4b", 0.08, 0.2531, 0.4977], ["Sn", "2a", 0.3331, 0, 0.5047], ["Sn", "4b", 0.254, 0.2526, 0.0009], ["Te", "2a", 0.5042, 0, 0.7779], ["Te", "2a", 0.8388, 0, 0.285], ["O", "2a", 0.1618, 0, 0.5824], ["O", "2a", 0.1752, 0, 0.0943], ["O", "2a", 0.3536, 0, 0.8978], ["O", "2a", 0.5004, 0, 0.4053], ["O", "2a", 0.6344, 0, 0.6341], ["O", "2a", 0.6945, 0, 0.1479], ["O", "2a", 0.8254, 0, 0.8904], ["O", "2a", 0.9913, 0, 0.3971], ["O", "4b", 0.0819, 0.2733, 0.8904], ["O", "4b", 0.2621, 0.2739, 0.3975], ["O", "4b", 0.4, 0.2829, 0.1532], ["O", "4b", 0.4249, 0.2128, 0.6516]], "relaxed_in": "r²SCAN+U (U = 1.7 eV on Mn)", "starting_structure": "a calculated one from the Alexandria database"}, "values": {"sites": {"Mn1": {"Vzz_1e21_V_per_m2": -4.4, "asymmetry": 0.08, "Vzz_axis": "at 15° to its shortest bond (to O)", "isotope": "55Mn", "quadrupole_coupling_size_MHz": 35.1, "highest_NQR_line_MHz": 10.5}, "Mn2": {"Vzz_1e21_V_per_m2": 4.58, "asymmetry": 0.43, "isotope": "55Mn", "quadrupole_coupling_size_MHz": 36.6, "highest_NQR_line_MHz": 10.6}, "Sn1": {"Vzz_1e21_V_per_m2": -9.03, "asymmetry": 0.56}, "Sn2": {"Vzz_1e21_V_per_m2": -18.2, "asymmetry": 0.35}, "Te1": {"Vzz_1e21_V_per_m2": 11.5, "asymmetry": 0.54}, "Te2": {"Vzz_1e21_V_per_m2": 7.42, "asymmetry": 0.17}, "O1": {"Vzz_1e21_V_per_m2": -6.08, "asymmetry": 0.29, "isotope": "17O", "quadrupole_coupling_size_MHz": 3.76, "highest_NQR_line_MHz": 1.11}, "O2": {"Vzz_1e21_V_per_m2": -7.05, "asymmetry": 0.53, "isotope": "17O", "quadrupole_coupling_size_MHz": 4.36, "highest_NQR_line_MHz": 1.25}, "O3": {"Vzz_1e21_V_per_m2": -11.7, "asymmetry": 0.88, "isotope": "17O", "quadrupole_coupling_size_MHz": 7.26, "highest_NQR_line_MHz": 1.96}, "O4": {"Vzz_1e21_V_per_m2": -6.05, "asymmetry": 0.09, "isotope": "17O", "quadrupole_coupling_size_MHz": 3.74, "highest_NQR_line_MHz": 1.12}, "O5": {"Vzz_1e21_V_per_m2": 7.88, "asymmetry": 0.8, "isotope": "17O", "quadrupole_coupling_size_MHz": 4.88, "highest_NQR_line_MHz": 1.33}, "O6": {"Vzz_1e21_V_per_m2": 7.99, "asymmetry": 0.67, "isotope": "17O", "quadrupole_coupling_size_MHz": 4.95, "highest_NQR_line_MHz": 1.38}, "O7": {"Vzz_1e21_V_per_m2": -7.51, "asymmetry": 0.82, "isotope": "17O", "quadrupole_coupling_size_MHz": 4.65, "highest_NQR_line_MHz": 1.27}, "O8": {"Vzz_1e21_V_per_m2": 11.4, "asymmetry": 0.94, "isotope": "17O", "quadrupole_coupling_size_MHz": 7.08, "highest_NQR_line_MHz": 1.89}, "O9": {"Vzz_1e21_V_per_m2": 13.1, "asymmetry": 0.58, "isotope": "17O", "quadrupole_coupling_size_MHz": 8.09, "highest_NQR_line_MHz": 2.29}, "O10": {"Vzz_1e21_V_per_m2": 12.5, "asymmetry": 0.82, "isotope": "17O", "quadrupole_coupling_size_MHz": 7.74, "highest_NQR_line_MHz": 2.11}, "O11": {"Vzz_1e21_V_per_m2": 10.6, "asymmetry": 0.56, "isotope": "17O", "quadrupole_coupling_size_MHz": 6.55, "highest_NQR_line_MHz": 1.86}, "O12": {"Vzz_1e21_V_per_m2": 10.2, "asymmetry": 0.53, "isotope": "17O", "quadrupole_coupling_size_MHz": 6.34, "highest_NQR_line_MHz": 1.81}}}, "ground_state": {"method": "r²SCAN+U", "program": "dft", "energy_above_hull_meV_per_atom": 140, "magnetic_order": "ferrimagnetic", "kind_of_order_is_decided_in_this_method": false}, "notes_on_the_results": {"notes": ["By Löwdin's projections, Mn1's d orbitals hold 5.22 electrons, and dxy + dx²−y² − (dxz + dyz)/2 − dz² is −0.02, with z along the axis of Vzz; Mn2's d orbitals hold 5.00 electrons, and dxy + dx²−y² − (dxz + dyz)/2 − dz² is +0.21, with z along the axis of Vzz. These counts move charge from anions to cations, so they compare only between sites with like neighbours, and to about 0.03 electron. A positive imbalance makes Vzz more positive, but uneven p orbitals, which aren't counted, often outweigh it.", "Where the asymmetry is near 1, Vzz's sign and axis say little.", "The remaining notes are on the crystal's structure and ground state.", "The magnetic order is undecided, since the lowest states are too close to rank with confidence.", "The electrons with a U may settle in several states, and this is the lowest that a search found in this cell."]}, "run_times": {"this_property": ["r²SCAN+U single point with electric field gradients (24 atoms, 128 k-points, spin-polarised): 84 s on 16 vCPUs (AMD EPYC).", "r²SCAN+U single point (24 atoms, 128 k-points, spin-polarised): 1.9 min on 16 vCPUs (AMD EPYC).", "Together these used 53 vCPU-minutes."]}}